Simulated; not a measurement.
{"material": "amorphous Y₀.₈Ga₀.₂O₁.₅ on monolayer MoS₂", "family": "amorphous insulators on monolayer channels", "design": {"channel": "MoS2", "host": "Y", "guest": "Ga", "share": 0.2, "nitrogen": 0}, "what": "one periodic stack of amorphous Y₀.₈Ga₀.₂O₁.₅ and monolayer MoS₂, with two interfaces", "formula": "Ga9Mo12Y37H8O73S24", "method": "A stack is periodic, with one perfect trigonal prismatic sheet of 12 formula units between the two faces of a film of the insulator. The film was melted and quenched alone by the learned potential PET-MAD, with every mass set to 25 u, and four hydrogens on each face, which extra anions balance (two H₂O in an oxide). Restraints kept it within 21 Å, the anions apart, and each hydrogen on an anion near its face. That potential, with D3's dispersion, laid the sheet on the film and set the stack's height. Then r²SCAN+rVV10 relaxed its atoms for up to about eight steps at Γ, and r²SCAN at one other k-point lined up the sheet and the film's middle by the potentials at their atoms. The insulator's edges are medians over 6 cells of the glass alone, which PET-MAD quenched and r²SCAN relaxed. They are from PBE0 with 1/ε∞ of exact exchange, in one snapshot of PET-MAD's zero-point and 300 K vibrations. The sheet is cut from the 2H crystal, as r²SCAN+rVV10 relaxes that. Its edges are the free sheet's in HSE06, each moved as spin–orbit coupling moves r²SCAN's. The code is our DFT code, but for the crystal, the spin–orbit shifts and the glass's ε∞, which are VASP's.", "check_against_measurements": {"summary": "This method failed its check, against 20 barriers for holes by photoemission on MoS₂ and WS₂ of one or more layers. A change of insulator was 1.31 eV off (root mean square), where 0.5 was allowed and predicting no change gives 1.28. The values were 1.0 eV off, and the worst, one each of TiO₂ and ZnO, 2.5 eV. Three changes of channel on silica were 0.95 eV off, against 0.57. Six conduction edges by internal photoemission were from 0.4 eV too low to 1.4 eV too high. These figures are from before hydrogen was tethered to the anions in the melt. The channel's gap, which the barrier for electrons subtracts, is unchecked, as are the density, the permittivity and the bonds.", "properties": {}}, "caveats": ["The barriers rest on the dipoles of the film's faces, which the potential and the assumed amount of hydrogen set, and the standard errors leave that out. The potential feels no long-range field, and nothing keeps a film unpolarised. So a stack's barriers are for the film's middle, between faces whose own can differ by 2 eV. An insulator that is grown on a sheet may meet it quite differently, and its screening of the sheet's gap isn't included.", "A stack has a gap if r²SCAN gives it over 0.3 eV at its one k-point. The others are averaged in, and the mean is unsound if they are the majority.", "By our own rule, a cell is partly crystallised if its cations' strongest Bragg peak is over half a perfect crystal's. Glassy ones have 0.15 to 0.4 of it, and some lie between.", "The hybrid's gaps of these glasses can miss those of real films by about 2 eV either way. Silica's is 9.9 eV against a measured 8.9 (Afanas'ev and Stesmans, 2000).", "The quick quench leaves defects in some films, such as molecules of water, or silicon with under four anions."], "this_stack": {"electron_barrier_ev": 2.965, "hole_barrier_ev": 0.481, "r2scan_gap_at_one_k_point_ev": 1.441}, "mean_of_all_stacks": {"electron_barrier_ev": 3.084, "hole_barrier_ev": 0.362, "percent_with_a_gap": 100.0}, "partly_crystallised": false, "strongest_bragg_peak_of_the_cations": 0.335, "closest_pair_across_without_hydrogen": {"atoms": "S–O", "angstrom": 2.95}, "hydrogens_on_no_anion": 0, "oxygens_with_two_or_more_hydrogens": 0, "quench_ps": 14.7, "structure_from_learned_potential": {"lattice_angstrom": [[11.0, 0.0, 0.0], [-5.5, 9.526, 0.0], [0.0, 0.0, 25.768]], "sites_fractional": [["Mo", 0.1524, 0.6762, 0.0601], ["S", 0.8207, 0.3421, 0.0002], ["S", 0.822, 0.3448, 0.1206], ["Mo", 0.3191, 0.0092, 0.0607], ["S", 0.9871, 0.6768, 0.9996], ["S", 0.9863, 0.6765, 0.1206], ["Mo", 0.1532, 0.1761, 0.0607], ["S", 0.8214, 0.8447, 0.9996], ["S", 0.8197, 0.8424, 0.1202], ["Mo", 0.32, 0.5097, 0.0602], ["S", 0.9876, 0.1767, 0.0004], ["S", 0.9871, 0.1765, 0.1211], ["Mo", 0.486, 0.8424, 0.0602], ["S", 0.153, 0.5092, 0.0001], ["S", 0.1545, 0.5113, 0.1209], ["Mo", 0.4854, 0.3428, 0.06], ["S", 0.1535, 0.01, 0.0002], ["S", 0.1525, 0.0091, 0.1209], ["Mo", 0.653, 0.6782, 0.0589], ["S", 0.3188, 0.3423, 1.0], ["S", 0.32, 0.3435, 0.1208], ["Mo", 0.8212, 0.0098, 0.0605], ["S", 0.4851, 0.676, 0.9993], ["S", 0.4875, 0.6768, 0.1201], ["Mo", 0.6544, 0.1762, 0.0609], ["S", 0.3192, 0.8431, 0.9999], ["S", 0.318, 0.8422, 0.1203], ["Mo", 0.8208, 0.5105, 0.0597], ["S", 0.4871, 0.1764, 0.0008], ["S", 0.4871, 0.1768, 0.1211], ["Mo", 0.9866, 0.8428, 0.0602], ["S", 0.653, 0.5094, 0.9991], ["S", 0.6519, 0.513, 0.1182], ["Mo", 0.9878, 0.3431, 0.0607], ["S", 0.6548, 0.0101, 0.0004], ["S", 0.6541, 0.009, 0.1208], ["Y", 0.7802, 0.1557, 0.6252], ["O", 0.7471, 0.2228, 0.4334], ["O", 0.6508, 0.9567, 0.2949], ["Y", 0.5618, 0.7067, 0.6121], ["Y", 0.0078, 0.5602, 0.4795], ["Y", 0.2256, 0.3218, 0.6282], ["Ga", 0.8206, 0.1056, 0.425], ["O", 0.9783, 0.8572, 0.4622], ["Y", 0.1206, 0.9094, 0.5328], ["Y", 0.0371, 0.2559, 0.7401], ["O", 0.8209, 0.8423, 0.7523], ["Y", 0.6659, 0.6083, 0.7316], ["O", 0.8726, 0.4638, 0.6474], ["O", 0.6295, 0.6508, 0.3547], ["Y", 0.6722, 0.7389, 0.4835], ["O", 0.2534, 0.3255, 0.5374], ["Y", 0.3972, 0.9473, 0.7874], ["O", 0.7998, 0.6801, 0.659], ["Y", 0.4311, 0.3008, 0.5052], ["O", 0.53, 0.682, 0.7007], ["O", 0.4889, 0.3658, 0.3145], ["O", 0.3393, 0.0647, 0.7272], ["Y", 0.4145, 0.2538, 0.779], ["O", 0.7136, 0.9302, 0.6387], ["Y", 0.0344, 0.5868, 0.8105], ["O", 0.2209, 0.2606, 0.3574], ["O", 0.1851, 0.6925, 0.6618], ["Y", 0.7618, 0.8736, 0.3448], ["O", 0.4373, 0.8704, 0.7122], ["Y", 0.2959, 0.621, 0.7148], ["O", 0.5946, 0.1633, 0.3388], ["O", 0.1493, 0.1286, 0.7679], ["Y", 0.4359, 0.4725, 0.3815], ["O", 0.7631, 0.8117, 0.2483], ["O", 0.7297, 0.7139, 0.561], ["O", 0.007, 0.6737, 0.558], ["Y", 0.4673, 0.1051, 0.4143], ["O", 0.0152, 0.0176, 0.5637], ["O", 0.585, 0.2037, 0.7834], ["Y", 0.1414, 0.8507, 0.3111], ["O", 0.7235, 0.4636, 0.2196], ["O", 0.1025, 0.7374, 0.3877], ["O", 0.3107, 0.9329, 0.5732], ["O", 0.3028, 0.563, 0.3466], ["O", 0.5162, 0.3317, 0.4219], ["O", 0.3026, 0.0629, 0.8356], ["O", 0.2493, 0.402, 0.7078], ["Ga", 0.7158, 0.2378, 0.5045], ["Ga", 0.1817, 0.077, 0.7005], ["Y", 0.2869, 0.7205, 0.3995], ["O", 0.5286, 0.0826, 0.8889], ["O", 0.8767, 0.1211, 0.3533], ["Y", 0.3045, 0.5483, 0.5149], ["Y", 0.6342, 0.5585, 0.2728], ["Ga", 0.7589, 0.1663, 0.3166], ["Y", 0.3263, 0.9359, 0.656], ["O", 0.8033, 0.4162, 0.526], ["O", 0.8299, 0.4098, 0.8462], ["O", 0.7766, 0.1284, 0.5382], ["Y", 0.9908, 0.6757, 0.6944], ["Y", 0.0064, 0.8937, 0.8008], ["O", 0.0975, 0.4175, 0.2654], ["O", 0.7352, 0.9137, 0.4285], ["O", 0.7432, 0.2108, 0.2453], ["Ga", 0.325, 0.1937, 0.3187], ["Y", 0.2902, 0.6493, 0.2684], ["O", 0.9364, 0.1983, 0.8232], ["O", 0.2598, 0.0912, 0.4772], ["O", 0.3079, 0.1749, 0.6414], ["O", 0.8282, 0.5703, 0.432], ["O", 0.2864, 0.6964, 0.807], ["O", 0.1015, 0.6776, 0.2588], ["O", 0.3354, 0.8371, 0.3185], ["O", 0.5412, 0.3973, 0.5844], ["O", 0.6034, 0.9638, 0.8025], ["O", 0.2962, 0.0633, 0.2676], ["O", 0.0066, 0.1807, 0.445], ["Y", 0.4751, 0.0204, 0.2705], ["Y", 0.9101, 0.4784, 0.2607], ["Y", 0.7202, 0.4063, 0.3735], ["O", 0.1084, 0.7876, 0.7681], ["O", 0.0452, 0.1197, 0.6741], ["O", 0.0568, 0.4787, 0.7456], ["Ga", 0.7545, 0.5221, 0.83], ["Y", 0.6639, 0.9202, 0.7298], ["O", 0.8811, 0.3611, 0.3345], ["Y", 0.0825, 0.3616, 0.3606], ["Y", 0.7125, 0.1699, 0.8408], ["O", 0.4522, 0.8527, 0.2186], ["O", 0.3177, 0.5583, 0.6056], ["Y", 0.9117, 0.9141, 0.6343], ["Ga", 0.5916, 0.8219, 0.2407], ["O", 0.524, 0.1502, 0.5032], ["Y", 0.7797, 0.5484, 0.5847], ["O", 0.0965, 0.8982, 0.6665], ["O", 0.4843, 0.632, 0.2505], ["O", 0.8153, 0.5652, 0.313], ["O", 0.2485, 0.7165, 0.491], ["Ga", 0.9427, 0.7425, 0.4046], ["Y", 0.0712, 0.5234, 0.6028], ["Ga", 0.5009, 0.279, 0.6408], ["O", 0.5569, 0.3782, 0.7037], ["O", 0.01, 0.2949, 0.6139], ["O", 0.9037, 0.6975, 0.8464], ["Y", 0.7338, 0.3267, 0.7188], ["O", 0.1259, 0.497, 0.4248], ["O", 0.4587, 0.9138, 0.4323], ["O", 0.075, 0.4396, 0.5267], ["O", 0.9672, 0.8815, 0.3551], ["O", 0.5178, 0.7622, 0.5337], ["O", 0.8314, 0.5439, 0.7556], ["O", 0.2781, 0.0501, 0.3683], ["O", 0.5948, 0.1784, 0.6458], ["Y", 0.1134, 0.0625, 0.4155], ["Y", 0.0175, 0.2099, 0.5296], ["Y", 0.4421, 0.91, 0.5161], ["O", 0.5794, 0.4773, 0.8085], ["O", 0.8069, 0.1665, 0.7143], ["O", 0.4704, 0.54, 0.4658], ["H", 0.8286, 0.8466, 0.2197], ["H", 0.1043, 0.3525, 0.2423], ["H", 0.6796, 0.4027, 0.1906], ["H", 0.7711, 0.1657, 0.2197], ["H", 0.3581, 0.0752, 0.8668], ["H", 0.5092, 0.0373, 0.9222], ["H", 0.0, 0.21, 0.8508], ["H", 0.3492, 0.6848, 0.8298]]}, "structure_after_r2scan": {"lattice_angstrom": [[11.0, 0.0, 0.0], [-5.5, 9.526, 0.0], [0.0, 0.0, 25.768]], "sites_fractional": [["Mo", 0.1701, 0.7145, 0.0542], ["S", 0.8364, 0.38, 0.9936], ["S", 0.8384, 0.3822, 0.1149], ["Mo", 0.3373, 0.048, 0.0541], ["S", 0.0036, 0.7139, 0.9932], ["S", 0.003, 0.7138, 0.1149], ["Mo", 0.1706, 0.2142, 0.0544], ["S", 0.8379, 0.8822, 0.9933], ["S", 0.8371, 0.8802, 0.1146], ["Mo", 0.3373, 0.5479, 0.0543], ["S", 0.0038, 0.2142, 0.9938], ["S", 0.0043, 0.2147, 0.1153], ["Mo", 0.5032, 0.8809, 0.0544], ["S", 0.1701, 0.5475, 0.9937], ["S", 0.1708, 0.5484, 0.1151], ["Mo", 0.5038, 0.3815, 0.0544], ["S", 0.1709, 0.048, 0.9934], ["S", 0.1702, 0.0469, 0.1148], ["Mo", 0.6701, 0.7149, 0.0532], ["S", 0.337, 0.3808, 0.9937], ["S", 0.3372, 0.3813, 0.1151], ["Mo", 0.8377, 0.0479, 0.0547], ["S", 0.5027, 0.7146, 0.9932], ["S", 0.5045, 0.7149, 0.1146], ["Mo", 0.6705, 0.2146, 0.0547], ["S", 0.3366, 0.8812, 0.9936], ["S", 0.3364, 0.8811, 0.1148], ["Mo", 0.8368, 0.5478, 0.0539], ["S", 0.5047, 0.2155, 0.994], ["S", 0.5036, 0.2145, 0.1154], ["Mo", 0.0041, 0.8806, 0.0539], ["S", 0.6699, 0.5472, 0.993], ["S", 0.6706, 0.5504, 0.1138], ["Mo", 0.0038, 0.381, 0.0543], ["S", 0.6719, 0.0485, 0.9946], ["S", 0.67, 0.0469, 0.1154], ["Y", 0.7772, 0.1441, 0.6274], ["O", 0.7419, 0.213, 0.4349], ["O", 0.6423, 0.946, 0.2963], ["Y", 0.5603, 0.6963, 0.6156], ["Y", 0.0015, 0.5497, 0.4822], ["Y", 0.2213, 0.3085, 0.6301], ["Ga", 0.8165, 0.0966, 0.4264], ["O", 0.9733, 0.8491, 0.465], ["Y", 0.1174, 0.9019, 0.5351], ["Y", 0.0331, 0.2428, 0.7422], ["O", 0.8152, 0.8293, 0.7561], ["Y", 0.6618, 0.5967, 0.7345], ["O", 0.8701, 0.4551, 0.6497], ["O", 0.6199, 0.6397, 0.3536], ["Y", 0.6713, 0.7319, 0.4871], ["O", 0.2514, 0.3158, 0.5398], ["Y", 0.3883, 0.9329, 0.7873], ["O", 0.7945, 0.6694, 0.6619], ["Y", 0.4286, 0.2916, 0.5072], ["O", 0.527, 0.6716, 0.7036], ["O", 0.4797, 0.3558, 0.3146], ["O", 0.3354, 0.0531, 0.7288], ["Y", 0.413, 0.2432, 0.781], ["O", 0.7111, 0.9196, 0.6418], ["Y", 0.0338, 0.5767, 0.813], ["O", 0.2135, 0.2501, 0.359], ["O", 0.1798, 0.6807, 0.6641], ["Y", 0.7535, 0.8629, 0.3469], ["O", 0.4335, 0.8586, 0.7128], ["Y", 0.2918, 0.6075, 0.716], ["O", 0.5855, 0.1519, 0.3401], ["O", 0.1437, 0.1129, 0.7706], ["Y", 0.4302, 0.4624, 0.3832], ["O", 0.7539, 0.8012, 0.2488], ["O", 0.7308, 0.708, 0.5643], ["O", 0.0035, 0.665, 0.5604], ["Y", 0.4587, 0.0951, 0.4162], ["O", 0.0141, 0.0119, 0.566], ["O", 0.5832, 0.1944, 0.7847], ["Y", 0.1326, 0.84, 0.3122], ["O", 0.7154, 0.4565, 0.2157], ["O", 0.1003, 0.7371, 0.3893], ["O", 0.3074, 0.9206, 0.5743], ["O", 0.2945, 0.5503, 0.3482], ["O", 0.5121, 0.3229, 0.423], ["O", 0.3097, 0.0561, 0.8391], ["O", 0.246, 0.388, 0.7101], ["Ga", 0.7112, 0.2269, 0.5062], ["Ga", 0.1773, 0.065, 0.7026], ["Y", 0.2774, 0.7077, 0.4012], ["O", 0.5398, 0.0821, 0.8966], ["O", 0.8677, 0.11, 0.3544], ["Y", 0.3061, 0.5402, 0.5197], ["Y", 0.6245, 0.5465, 0.2734], ["Ga", 0.7495, 0.1548, 0.3174], ["Y", 0.3202, 0.9231, 0.6572], ["O", 0.7986, 0.4057, 0.5281], ["O", 0.8297, 0.3984, 0.848], ["O", 0.7739, 0.1194, 0.5402], ["Y", 0.9874, 0.6653, 0.6972], ["Y", 0.0003, 0.8825, 0.8032], ["O", 0.0896, 0.4072, 0.2652], ["O", 0.7314, 0.9038, 0.4305], ["O", 0.7305, 0.1994, 0.2454], ["Ga", 0.3167, 0.1837, 0.3198], ["Y", 0.2816, 0.6368, 0.2705], ["O", 0.9287, 0.1797, 0.8247], ["O", 0.2569, 0.0814, 0.4782], ["O", 0.3044, 0.1621, 0.643], ["O", 0.8243, 0.562, 0.4331], ["O", 0.2847, 0.6846, 0.8085], ["O", 0.0919, 0.6647, 0.2599], ["O", 0.3264, 0.8237, 0.319], ["O", 0.538, 0.3888, 0.5867], ["O", 0.5933, 0.9497, 0.8051], ["O", 0.2867, 0.0521, 0.2684], ["O", 0.003, 0.1728, 0.4461], ["Y", 0.4647, 0.0086, 0.273], ["Y", 0.8995, 0.467, 0.261], ["Y", 0.7169, 0.3963, 0.3756], ["O", 0.107, 0.7783, 0.7711], ["O", 0.0405, 0.1078, 0.6762], ["O", 0.0548, 0.4667, 0.7484], ["Ga", 0.7536, 0.5101, 0.8316], ["Y", 0.6591, 0.9083, 0.7322], ["O", 0.872, 0.3487, 0.3338], ["Y", 0.0731, 0.3498, 0.3614], ["Y", 0.7102, 0.1588, 0.8408], ["O", 0.4497, 0.8489, 0.2172], ["O", 0.3155, 0.5477, 0.6095], ["Y", 0.9076, 0.902, 0.6357], ["Ga", 0.5834, 0.8129, 0.242], ["O", 0.5193, 0.1394, 0.5048], ["Y", 0.7767, 0.5387, 0.5876], ["O", 0.092, 0.8866, 0.6684], ["O", 0.4753, 0.6227, 0.2496], ["O", 0.8042, 0.5503, 0.3127], ["O", 0.2465, 0.7021, 0.492], ["Ga", 0.9383, 0.7355, 0.4073], ["Y", 0.067, 0.5129, 0.6051], ["Ga", 0.4974, 0.2689, 0.6429], ["O", 0.5529, 0.3672, 0.706], ["O", 0.0071, 0.285, 0.6158], ["O", 0.9018, 0.6853, 0.8491], ["Y", 0.7312, 0.3162, 0.7202], ["O", 0.1015, 0.4867, 0.4224], ["O", 0.4504, 0.9033, 0.4333], ["O", 0.0747, 0.4312, 0.5281], ["O", 0.9581, 0.8708, 0.3568], ["O", 0.5161, 0.7532, 0.5371], ["O", 0.8288, 0.5331, 0.7581], ["O", 0.2714, 0.0401, 0.3688], ["O", 0.5947, 0.1712, 0.6478], ["Y", 0.1084, 0.0529, 0.4172], ["Y", 0.0148, 0.2029, 0.5311], ["Y", 0.4382, 0.8981, 0.5171], ["O", 0.5771, 0.4646, 0.8112], ["O", 0.8026, 0.1551, 0.7169], ["O", 0.4686, 0.5327, 0.4678], ["H", 0.8318, 0.8515, 0.2255], ["H", 0.0984, 0.3386, 0.2448], ["H", 0.6621, 0.3769, 0.1935], ["H", 0.7542, 0.1501, 0.22], ["H", 0.3674, 0.0703, 0.8698], ["H", 0.5078, 0.9961, 0.9154], ["H", 0.9927, 0.1967, 0.853], ["H", 0.3518, 0.6762, 0.83]]}, "definitions": "The barrier for holes is the channel's valence edge less the insulator's, and that for electrons is the insulator's conduction edge less the channel's. By our own rule, the glass's valence edge passes over one filled level for every 20 anions, which in oxides usually puts it 0.2 to 0.7 eV under the highest, and with nitrogen can put it further. Its conduction edge passes over up to as many empty levels that are spread over fewer than ten atoms.", "run_times": ["r²SCAN and HSE06 on the channel in our DFT code, 2 runs (3 to 12 atoms): 8 to 30 s each on 16 vCPUs (AMD EPYC, Intel Xeon).", "melt, quench and vibrations of the glass with PET-MAD, 6 runs (100 atoms): 1,269 to 1,953 s each on 4 vCPUs (AMD EPYC).", "r²SCAN relaxation of the glass in our DFT code, 6 runs (100 atoms): 99 to 642 s each on 16 vCPUs (AMD EPYC, Intel Xeon).", "levels of the glass in our DFT code, once with HSE06 and twice with dielectric-dependent PBE0, 6 runs (100 atoms): 203 to 307 s each on 16 vCPUs (AMD EPYC).", "melt and quench of the film with PET-MAD, 16 runs (127 atoms): 789 to 1,970 s each on 4 vCPUs (AMD EPYC, Intel Xeon).", "relaxation of the sheet on the film with PET-MAD and D3, 16 runs (163 atoms): 282 to 699 s each on 4 vCPUs (AMD EPYC, Intel Xeon).", "r²SCAN+rVV10 relaxation of the stack in our DFT code, 16 runs (163 atoms): 71 to 140 s each on 16 vCPUs (AMD EPYC)."]}